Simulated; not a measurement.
{"formula": "Rb3ThF7", "space_group": "Cm", "property": "effective masses", "method": {"name": "r²SCAN without spin–orbit coupling or phonons, as the bare bands' conductivity masses, averaged over each edge's carriers at 300 K", "program": "The DFT code and BoltzTraP2 26.3.1"}, "notes": ["A carrier's mass is the harmonic mean over directions.", "The distance to the next band is the least at one k-point, among the states within 0.1 eV of the edge.", "A density-of-states mass gives the effective density of states at 300 K, and can lie under the conductivity mass where a band isn't parabolic.", "Values are capped at 50 mₑ. A heavier mass is only rough, and the interpolation's noise can make it far too light.", "In reality an actinide's 5f bands are much changed by spin–orbit coupling and by correlation, which are left out, so the figures for any edge that is made of them are only a rough guide.", "Coordinates of k are in the reciprocal axes of the conventional cell.", "The remaining notes are on the crystal's structure and ground state.", "The gap of a halide in r²SCAN is typically 25 to 35% too narrow, by our tests.", "With spin–orbit coupling a gap in r²SCAN is usually too narrow, so it needn't be nearer the real one than the gap without."], "caution": "Some of these results are doubtful; see the notes after them.", "structure": {"cell": {"a": 9.103, "b": 8.677, "c": 7.463, "beta": 124.68}, "sites": [["Rb", "2a", 0, 0, 0], ["Rb", "4b", 0.0039, 0.2657, 0.5176], ["Th", "2a", 0.4567, 0, 0.983], ["F", "2a", 0.148, 0, 0.7617], ["F", "2a", 0.3658, 0, 0.2139], ["F", "2a", 0.6395, 0, 0.8631], ["F", "4b", 0.1331, 0.3143, 0.2313], ["F", "4b", 0.372, 0.2186, 0.7741]], "relaxed_in": "r²SCAN", "starting_structure": "a calculated one from the Alexandria database"}, "values": {"electron_mass_mₑ": 0.66, "electron_masses_by_direction_mₑ": {"at 13° from the normal to the bc plane": 0.72, "across that direction": 0.64}, "electron_density_of_states_mass_mₑ": 0.65, "effective_density_of_conduction_states_at_300_K_per_cm3": 1.3e+19, "conduction_bottom_at": "Γ", "distance_to_the_next_conduction_band_eV": 1.14, "hole_mass_mₑ": "over 50", "hole_masses_by_direction_mₑ": {"along b": 36, "at 13° from the normal to the ab plane": "over 50", "at 13° from a": "over 50"}, "hole_density_of_states_mass_mₑ": 38, "effective_density_of_valence_states_at_300_K_per_cm3": 6e+21, "valence_top_at": "zone-boundary point k = (0, 0, 0.5)", "distance_to_the_next_valence_band_eV": 0.0}, "ground_state": {"method": "r²SCAN", "program": "dft", "energy_above_hull_meV_per_atom": 26, "magnetic_order": "none"}, "notes_on_the_results": {"notes": ["Holes, whose edge lies at the zone-boundary point k = (0, 0, 0.5): 35.7 mₑ along b, 60 at 13° from the normal to the ab plane and 76 at 13° from a, with a harmonic mean of 52. Their density-of-states mass, with all bands and valleys, is 38.4 mₑ. At the edge's own wavevector, the next band lies 0.05 eV lower. Among the states within 0.1 eV of the edge, that vertical distance falls to zero.", "HSE06 puts the valence top near k = (0.94, 0.21, −0.46), so the holes' masses may differ from these."], "on_the_method": {"known_error": "We have no test on bands as narrow as its holes', whose masses depend strongly on the functional, and whose real carriers often hop as small polarons."}}, "run_times": {"this_property": ["r²SCAN single point with band energies (11 atoms, 36 k-points, bands at 72 k-points): 22 s on 4 vCPUs (Intel Xeon).", "r²SCAN single point with band energies, 4 runs (11 atoms, 36 k-points): from 8 s (bands at 148 k-points) to 39 s (bands at 320 k-points) on 16 vCPUs, summing to 76 s.", "BoltzTraP2, band interpolation and Boltzmann transport (11 atoms, 11 bands, 373 irreducible k-points): 7 s on 4 vCPUs (AMD EPYC).", "Together these used 22 vCPU-minutes."]}}